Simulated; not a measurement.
{"series": "Ions by the loss of X from Sb(OSiMe3)X2, in the gas", "what_changes": "the ligand X", "about": "These values are gathered from the members' own records, and the series may have further members that aren't given here. A pair of members is compared in the methods that have both. The methods disagree on it if two put it in opposite orders, each by more than any stated margin, and it's otherwise too close to tell if one is within that margin. Signs are counted likewise. A percentage is null where the mean size is within the margin. Agreement between methods doesn't show that they're right.", "quantities": [{"quantity": "the threshold at 0 K of dissociative attachment, with the electron on what is lost, in eV", "methods_and_checks": ["A threshold is the least energy that an electron has to bring for the parts at rest, with no barrier or resonance calculated, and a negative one means that the step gives out energy. Single points in PySCF, in a triple-zeta basis with diffuse functions (quadruple zeta for CCSD(T)), on ωB97X-D3(BJ) structures, with a shared spin–orbit shift and, unless the value is vertical, zero-point energy. A member may never have been made. Each ion has the lowest form that any start reached. Other isomers weren't searched for, and may lie lower. Thresholds of attachment aren't checked against measurements."], "members": [{"member": "e⁻ + SbH2(OSiMe3) → SbH(OSiMe3) + H⁻ (X = H)", "ωB97M-V": 1.93, "PBE0-D3(BJ)": 2.03, "r²SCAN-D4": 1.95, "B2GP-PLYP-D3(BJ)": 2.11, "CCSD(T)": 1.99}, {"member": "e⁻ + SbMe2(OSiMe3) → SbMe(OSiMe3) + CH3⁻ (X = Me)", "ωB97M-V": 2.48, "PBE0-D3(BJ)": 2.56, "r²SCAN-D4": 2.44, "B2GP-PLYP-D3(BJ)": 2.52, "CCSD(T)": 2.48}, {"member": "e⁻ + SbCl2(OSiMe3) → SbCl(OSiMe3) + Cl⁻ (X = Cl)", "ωB97M-V": -0.06, "PBE0-D3(BJ)": 0.01, "r²SCAN-D4": -0.02, "B2GP-PLYP-D3(BJ)": -0.01, "CCSD(T)": 0.01}], "agreement": {"margin": 0.05, "all methods": {"on_each_member's_sign": {"agree": 2, "disagree": 0, "too_close_to_tell": 1}, "on_each_pair's_order": {"agree": 3, "disagree": 0}}, "PBE0-D3(BJ) against ωB97M-V": {"on_each_member's_sign": {"agree": 2, "disagree": 0, "too_close_to_tell": 1}, "on_each_pair's_order": {"agree": 3, "disagree": 0}, "mean_difference": 0.0833, "mean_absolute_difference_as_percent_of_the_mean_size": 5.6, "mean_absolute_difference_in_changes_between_members_as_percent_of_their_mean_size": 1.2}, "r²SCAN-D4 against ωB97M-V": {"on_each_member's_sign": {"agree": 2, "disagree": 0, "too_close_to_tell": 1}, "on_each_pair's_order": {"agree": 3, "disagree": 0}, "mean_difference": 0.00667, "mean_absolute_difference_as_percent_of_the_mean_size": 2.2, "mean_absolute_difference_in_changes_between_members_as_percent_of_their_mean_size": 3.1}, "B2GP-PLYP-D3(BJ) against ωB97M-V": {"on_each_member's_sign": {"agree": 2, "disagree": 0, "too_close_to_tell": 1}, "on_each_pair's_order": {"agree": 3, "disagree": 0}, "mean_difference": 0.09, "mean_absolute_difference_as_percent_of_the_mean_size": 6.0, "mean_absolute_difference_in_changes_between_members_as_percent_of_their_mean_size": 5.5}, "CCSD(T) against ωB97M-V": {"on_each_member's_sign": {"agree": 2, "disagree": 0, "too_close_to_tell": 1}, "on_each_pair's_order": {"agree": 3, "disagree": 0}, "mean_difference": 0.0433, "mean_absolute_difference_as_percent_of_the_mean_size": 2.9, "mean_absolute_difference_in_changes_between_members_as_percent_of_their_mean_size": 2.8}}}, {"quantity": "the threshold at 0 K of dissociative ionisation, in eV", "methods_and_checks": ["A threshold is the least energy that an electron has to bring for the parts at rest, with no barrier or resonance calculated, and a negative one means that the step gives out energy. Single points in PySCF, in a triple-zeta basis with diffuse functions (quadruple zeta for CCSD(T)), on ωB97X-D3(BJ) structures, with a shared spin–orbit shift and, unless the value is vertical, zero-point energy. A member may never have been made. Each ion has the lowest form that any start reached. Other isomers weren't searched for, and may lie lower. The check that follows covers only the members that are marked as within it. On 16 measured thresholds of dissociative ionisation (of halomethanes, three hydrides and three carbonyls), ωB97M-V is off by a mean of 0.25 eV (2.1%), which passes the limit of 3% that was set beforehand, as do its trends."], "members": [{"member": "e⁻ + SbH2(OSiMe3) → SbH(OSiMe3)⁺ + H + 2 e⁻ (X = H)", "ωB97M-V": 10.23, "PBE0-D3(BJ)": 10.14, "r²SCAN-D4": 10.18, "B2GP-PLYP-D3(BJ)": 10.08, "CCSD(T)": 10.22}, {"member": "e⁻ + SbMe2(OSiMe3) → SbMe(OSiMe3)⁺ + CH3 + 2 e⁻ (X = Me)", "ωB97M-V": 9.6, "PBE0-D3(BJ)": 9.53, "r²SCAN-D4": 9.39, "B2GP-PLYP-D3(BJ)": 9.48, "CCSD(T)": 9.59}, {"member": "e⁻ + SbCl2(OSiMe3) → SbCl(OSiMe3)⁺ + Cl + 2 e⁻ (X = Cl)", "ωB97M-V": 10.97, "PBE0-D3(BJ)": 10.94, "r²SCAN-D4": 10.96, "B2GP-PLYP-D3(BJ)": 10.87, "CCSD(T)": 10.94}], "agreement": {"margin": 0.05, "all methods": {"on_each_member's_sign": {"agree": 3, "disagree": 0}, "on_each_pair's_order": {"agree": 3, "disagree": 0}}, "PBE0-D3(BJ) against ωB97M-V": {"on_each_member's_sign": {"agree": 3, "disagree": 0}, "on_each_pair's_order": {"agree": 3, "disagree": 0}, "mean_difference": -0.0633, "mean_absolute_difference_as_percent_of_the_mean_size": 0.6, "mean_absolute_difference_in_changes_between_members_as_percent_of_their_mean_size": 4.4}, "r²SCAN-D4 against ωB97M-V": {"on_each_member's_sign": {"agree": 3, "disagree": 0}, "on_each_pair's_order": {"agree": 3, "disagree": 0}, "mean_difference": -0.09, "mean_absolute_difference_as_percent_of_the_mean_size": 0.9, "mean_absolute_difference_in_changes_between_members_as_percent_of_their_mean_size": 14.6}, "B2GP-PLYP-D3(BJ) against ωB97M-V": {"on_each_member's_sign": {"agree": 3, "disagree": 0}, "on_each_pair's_order": {"agree": 3, "disagree": 0}, "mean_difference": -0.123, "mean_absolute_difference_as_percent_of_the_mean_size": 1.2, "mean_absolute_difference_in_changes_between_members_as_percent_of_their_mean_size": 3.6}, "CCSD(T) against ωB97M-V": {"on_each_member's_sign": {"agree": 3, "disagree": 0}, "on_each_pair's_order": {"agree": 3, "disagree": 0}, "mean_difference": -0.0167, "mean_absolute_difference_as_percent_of_the_mean_size": 0.2, "mean_absolute_difference_in_changes_between_members_as_percent_of_their_mean_size": 1.5}}}, {"quantity": "the threshold at 0 K of dissociative attachment, with the electron on what remains, in eV", "methods_and_checks": ["A threshold is the least energy that an electron has to bring for the parts at rest, with no barrier or resonance calculated, and a negative one means that the step gives out energy. Single points in PySCF, in a triple-zeta basis with diffuse functions (quadruple zeta for CCSD(T)), on ωB97X-D3(BJ) structures, with a shared spin–orbit shift and, unless the value is vertical, zero-point energy. A member may never have been made. Each ion has the lowest form that any start reached. Other isomers weren't searched for, and may lie lower. Thresholds of attachment aren't checked against measurements."], "members": [{"member": "e⁻ + SbH2(OSiMe3) → SbH(OSiMe3)⁻ + H (X = H)", "ωB97M-V": 1.33, "PBE0-D3(BJ)": 1.33, "r²SCAN-D4": 1.36, "B2GP-PLYP-D3(BJ)": 1.34, "CCSD(T)": 1.32}, {"member": "e⁻ + SbMe2(OSiMe3) → SbMe(OSiMe3)⁻ + CH3 (X = Me)", "ωB97M-V": 1.39, "PBE0-D3(BJ)": 1.42, "r²SCAN-D4": 1.28, "B2GP-PLYP-D3(BJ)": 1.39, "CCSD(T)": 1.33}, {"member": "e⁻ + SbCl2(OSiMe3) → SbCl(OSiMe3)⁻ + Cl (X = Cl)", "ωB97M-V": 1.96, "PBE0-D3(BJ)": 2.07, "r²SCAN-D4": 2.12, "B2GP-PLYP-D3(BJ)": 2.01, "CCSD(T)": 1.95}], "agreement": {"margin": 0.05, "all methods": {"on_each_member's_sign": {"agree": 3, "disagree": 0}, "on_each_pair's_order": {"agree": 2, "disagree": 1}}, "PBE0-D3(BJ) against ωB97M-V": {"on_each_member's_sign": {"agree": 3, "disagree": 0}, "on_each_pair's_order": {"agree": 3, "disagree": 0}, "mean_difference": 0.0467, "mean_absolute_difference_as_percent_of_the_mean_size": 3.0, "mean_absolute_difference_in_changes_between_members_as_percent_of_their_mean_size": 17.5}, "r²SCAN-D4 against ωB97M-V": {"on_each_member's_sign": {"agree": 3, "disagree": 0}, "on_each_pair's_order": {"agree": 2, "disagree": 1}, "mean_difference": 0.0267, "mean_absolute_difference_as_percent_of_the_mean_size": 6.4, "mean_absolute_difference_in_changes_between_members_as_percent_of_their_mean_size": 42.9}, "B2GP-PLYP-D3(BJ) against ωB97M-V": {"on_each_member's_sign": {"agree": 3, "disagree": 0}, "on_each_pair's_order": {"agree": 2, "disagree": 0, "too_close_to_tell": 1}, "mean_difference": 0.02, "mean_absolute_difference_as_percent_of_the_mean_size": 1.3, "mean_absolute_difference_in_changes_between_members_as_percent_of_their_mean_size": 7.9}, "CCSD(T) against ωB97M-V": {"on_each_member's_sign": {"agree": 3, "disagree": 0}, "on_each_pair's_order": {"agree": 2, "disagree": 0, "too_close_to_tell": 1}, "mean_difference": -0.0267, "mean_absolute_difference_as_percent_of_the_mean_size": 1.7, "mean_absolute_difference_in_changes_between_members_as_percent_of_their_mean_size": 7.9}}}]}